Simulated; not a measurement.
{"formula": "CaY3Au2", "space_group": "Pmc2_1", "property": "optical response and colour of a metal", "method": {"name": "r²SCAN", "program": "dft", "known_error": "In our tests on 21 metals, its reflectance near 633 nm missed the measured one by 4 percentage points in the median, but by 19 to 28 in copper, TiN and AuAl₂, and in an earlier test by 38 in VN."}, "notes": ["The spectrum is that of independent particles, without local fields or spin–orbit coupling. The free electrons' damping isn't calculated, but taken as 0.1 eV. The transitions between bands are smeared by 0.1 eV, and their lifetimes, which would smooth peaks and dips, are left out.", "A reflectance is a flat surface's at normal incidence, and the colour is that of its mirror reflection in daylight. They and ε are means over polarisations. The film is free-standing and has that mean ε, and the sunlight is AM1.5G. The sphere is far smaller than the wavelength, and a value for a range is a mean over photon energy.", "r²SCAN puts the filled d bands of Au too high, so any transitions from them begin too low, in a true metal by some tenths of an eV.", "The lowest plasmon is taken as the first energy at which ε₁ rises through zero with an ε₂ under 2, or under 5 if that zero is sharp. The strongest peak of energy loss can lie far higher. Over 8 eV ε₁ often grazes zero, so the plasmon can be many eV wide, and another zero could have counted. Its energy hasn't been tested against measurement."], "values": {"unscreened_plasma_energy_of_free_electrons_eV": 2.16, "least_unscreened_plasma_energy_over_polarisations_eV": 1.42, "polarisation_of_plasmon_and_onset": "along a", "lowest_plasmon_eV": 11.95, "interband_onset_eV": null, "reflectance_percent": {"450 nm": 42, "550 nm": 47, "633 nm": 52, "650 nm": 53}, "permittivity_at_633_nm": {"ε1": -2.2, "ε2": 15}, "interband_ε2": {"0.5 eV": 58, "0.75 eV": 35, "1 eV": 22, "1.25 eV": 18, "1.5 eV": 18, "2 eV": 15, "3 eV": 8.1, "5 eV": 6.4}, "plasmonic_quality_−ε1/ε2_at_633_nm": 0.14, "colour_CIELAB": {"L*": 75, "a*": 1, "b*": 6, "C*": 6}, "sunlight_absorbed_by_an_opaque_piece_percent": 48, "daylight_through_a_10_nm_film_percent": 34, "width_of_hyperbolic_range_eV": 0.0, "absorption_of_a_small_sphere_in_water_um2_per_um3": {"400 to 700 nm": 23, "700 to 1350 nm": 7.5}, "mean_interband_ε2_from_800_to_2500_nm": 27}, "structure": {"cell": {"a": 4.936, "b": 8.917, "c": 7.334}, "sites": [["Ca", "2a", 0, 0.077, 0], ["Y", "2a", 0, 0.3306, 0.3709], ["Y", "2b", 0.5, 0.1717, 0.6645], ["Y", "2b", 0.5, 0.4247, 0.0333], ["Au", "2a", 0, 0.3549, 0.7654], ["Au", "2b", 0.5, 0.1548, 0.2711]], "relaxed_in": "r²SCAN", "starting_structure": "a calculated one from the Alexandria database"}, "ground_state": {"method": "r²SCAN", "program": "dft", "energy_above_hull_meV_per_atom": 14, "magnetic_order": "none"}, "notes_on_the_results": {"notes": ["The free electrons' plasma energy is 2.16 eV (3.0 along a, 1.7 along b and 1.4 along c). The plasmon is given for light polarised along a, where the crystal conducts best. That polarisation's ε₁ first rises through zero at 1.20 eV, but with an ε₂ of 12 that is too damped to count as a plasmon. The lowest zero that is sharp, or has little loss, is the plasmon at 11.95 eV.", "Up to 8 eV, the mean ε₂ of the transitions between bands has local peaks of 6.4 at 5.0 eV and 5.9 at 6.8 eV. For light polarised along a, the ε₂ of the transitions between bands is already over 1 at 0.3 eV, the lowest energy that is looked at, so no onset is given. A clear window, in which it stays under 1 just above the plasmon, is looked for only where the plasmon lies under 5 eV.", "At 633 nm, depending on the polarisation, it reflects 50% along a, 51% along b and 55% along c, a contrast of 5 points.", "Between 0.5 and 5 eV, a small sphere of it in water absorbs with its most prominent peak at 3.76 eV, where its cross-section for each volume is 61 μm² per μm³ and ε is −1.1 + 5.3i for the polarisation that absorbs most. The sphere's plasmon needs ε₁ near −3.5 and a small ε₂.", "From 0.3 eV, the lowest energy that is looked at, to 1.34 eV, ε₁ is negative for one polarisation and positive for another, and that is the widest of several such stretches. But to count as hyperbolic it has to be larger in size than ε₂ in both, and no such range is 0.05 eV wide. Within that stretch it comes nearest at 0.64 eV, where ε is −25 + 41i along a, −17 + 53i along b and 10 + 41i along c."]}, "run_times": {"this_property": ["r²SCAN single point with independent-particle optics (12 atoms, 200 k-points, 100-point k-mesh for the optics, 211 bands, k·p interpolation between the k-points): 3.1 min on 4 vCPUs (AMD EPYC)."]}}